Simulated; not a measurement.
{"formula": "Rb2LiAsO4", "space_group": "Cmc2_1", "property": "refractive index and optical absorption", "method": {"name": "r²SCAN by independent particles, moved to HSE06's gap, without excitons, local fields, phonons or spin–orbit coupling", "program": "dft", "known_error": "In our tests on 54 crystals with direct gaps over 1.2 eV, it missed the refractive index measured below the gap by 3% on average, while Abbe numbers were about a quarter too high, and absorption near the edge was often only half the measured."}, "notes": ["The remaining notes are on the crystal's structure and ground state.", "The gap in r²SCAN is typically 20 to 30% too narrow, by our tests."], "structure": {"cell": {"a": 5.803, "b": 11.713, "c": 7.876}, "sites": [["Rb", "4a", 0, 0.0583, 0], ["Rb", "4a", 0, 0.3962, 0.1483], ["Li", "4a", 0, 0.2039, 0.4192], ["As", "4a", 0, 0.3103, 0.7055], ["O", "4a", 0, 0.1666, 0.6732], ["O", "4a", 0, 0.3665, 0.5062], ["O", "8b", 0.2373, 0.355, 0.8107]], "relaxed_in": "r²SCAN", "starting_structure": "a measured one from the Crystallography Open Database"}, "values": {"refractive_index_at_long_wavelengths": 1.61, "electronic_permittivity": 2.6, "refractive_index_at_589_nm": 1.63, "birefringence_at_long_wavelengths": 0.008, "birefringence_at_589_nm": 0.008, "abbe_number": 58, "onset_of_direct_absorption_at_1_per_μm_eV": 6.39, "onset_above_band_gap_eV": 0.71, "onset_of_direct_absorption_at_10_per_μm_eV": 6.9, "direct_absorption_at_589_nm_per_μm": 0, "efficiency_of_an_ideal_solar_cell_0.5_μm_thick_by_direct_absorption_percent": 0.0}, "ground_state": {"method": "r²SCAN", "program": "dft", "energy_above_hull_meV_per_atom": 0, "magnetic_order": "none"}, "notes_on_the_results": {"notes": ["Every transition is moved up by 1.09 eV, which makes the least direct gap 5.71 eV, as in HSE06. The band gap in HSE06 is 5.67 eV, and without phonons nothing is absorbed between the two.", "The transition across r²SCAN's least direct gap, at Γ, is forbidden or nearly so: its Kane energy 2|p|²/m is under 0.01 eV. The first transition at that point whose mean Kane energy is 1 eV or more lies 0.66 eV higher.", "Direct absorption that is under 1 per μm, but can still matter in a thick piece, begins at the least direct gap of 5.71 eV.", "Some polarisation reaches 1 per μm at 6.36 eV, and at 6.51 eV all of them do, a spread of 0.15 eV. By axis, it is first reached at 6.42 eV along a, 6.51 eV along b and 6.36 eV along c.", "Up to 13 eV, the mean ε₂, smoothed, has peaks of 2.8 at 8.6 eV and 2.4 at 9.5 eV.", "The onsets share the error of HSE06's gap. In our tests on crystals other than halides to which it gave 4 to 6 eV, HSE06 missed 14 measured band gaps by 0.4 eV on average, nearly always too narrow, and 28 edges of absorption by as much, either way."]}, "run_times": {"this_property": ["HSE06 single point with band energies (16 atoms, 32 k-points, bands at 1 k-point): 25 s on 16 vCPUs (AMD EPYC).", "r²SCAN single point with independent-particle optics, 2 runs (16 atoms, 72 k-points): 21 s (1 k-point for the optics, 34 empty bands) and 2.9 min (55 empty bands) on 4 vCPUs (AMD EPYC).", "Together these used 19 vCPU-minutes."]}}